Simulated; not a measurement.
{"formula": "NiPt2Au", "space_group": "R-3m", "property": "magnetocrystalline anisotropy and orbital moments", "method": {"name": "r²SCAN with spin–orbit coupling, in the projected form, by second variation, summed by tetrahedra", "program": "dft", "known_error": "On 20 ferromagnetic metals in our tests, given their measured structures and orders, it had the measured easy direction for 16 and the anisotropy constant within a factor of two for 10, but another order can reverse its sign. r²SCAN has no unique form for spins that can tilt. On 60 random magnets with small cells, in the DFT code but with smearing, older PAW data and coarser k-meshes, the spin–orbit part in its multicollinear form, which we trust less, differed from the projected form's by a median of 21%, and had the other sign for 6. In the projected form, second variation came within 10% of self-consistent runs for 56 of the 58 of those that had both."}, "notes": ["The anisotropy field is 2K/M, the magnetic hardness is √(K/μ₀M²), and the bound on the energy product is for a coercivity as large as that field.", "With so heavy an element, second variation can be a third off a self-consistent result.", "The anisotropy is for 0 K, and includes the dipolar energy. We haven't tested the orbital moments against measurements.", "The remaining notes are on the crystal's structure and ground state.", "r²SCAN can give a metal moments that are too large, or that the real one lacks, and can choose the wrong order."], "values": {"anisotropy_constant_MJ_per_m3": 2.94, "anisotropy_energy_meV_per_magnetic_atom": 1.1, "easy_axis": "c", "direction_is_clear_of_the_k_point_error": true, "anisotropy_field_T": 23, "magnetic_hardness_parameter": 6.0, "bound_on_the_energy_product_kJ_per_m3": 20, "spin_magnetisation_T": 0.32, "orbital_moments_μB": {"spins along c": {"Ni": 0.042, "Pt": 0.042, "Au": 0.009}, "spins along a": {"Ni": -0.001, "Pt": 0.066, "Au": 0.002}}}, "structure": {"cell": {"a": 2.774, "c": 26.977}, "sites": [["Ni", "3a", 0, 0, 0], ["Pt", "6c", 0, 0, 0.2583], ["Au", "3b", 0, 0, 0.5]], "relaxed_in": "r²SCAN", "starting_structure": "a calculated one from the Alexandria database"}, "ground_state": {"method": "r²SCAN", "program": "dft", "energy_above_hull_meV_per_atom": 27, "magnetic_order": "ferromagnetic"}, "notes_on_the_results": {"notes": ["Spin–orbit coupling is added to the collinear state by second variation. In r²SCAN the spin moments within atomic spheres are Ni 1.18, Pt 0.26 μB.", "The easy axis is c. Spins at right angles to it, along a, cost 1.10 meV per magnetic atom more, so K = 2.94 MJ/m³, to within about 0.50 from the k-points and how they are summed.", "In meV per magnetic atom, the energy along a less that along c is made of +1.17 from spin–orbit coupling in second variation with smearing, −0.05 from removing the smearing and −0.01 from the dipolar fields between the atoms (without a sample's shape). Half the change in each element's spin–orbit energy is Ni +0.49, Pt +0.91, Au −0.21. That splits what two elements cause together equally between them, and would add up to the first part if second order were exact.", "Orbital moments are means over a site's atoms, projected on orthogonalised (Löwdin) atomic orbitals, in second variation, and positive where parallel to the atom's spin.", "The dipolar part is summed over the spin density of the run without spin–orbit coupling. It leaves out each atom's field on itself, taking an atom to be all the points that lie nearest to it.", "In its projected form, r²SCAN sees the spin density only along the direction that is being tested, so a tilt of the spins away from that direction has no exchange field.", "The finest k-mesh has 18,225 points. The directions' energies are summed on it by tetrahedra, which have no smearing but converge more slowly with the k-mesh. The density, the spin and orbital moments and the elements' shares have a Gaussian smearing of 0.1 eV. The PAW data and the cutoff, of 627 eV, are the defaults of the DFT code."]}, "run_times": {"this_property": ["r²SCAN single point (4 atoms, 675 k-points, spin-polarised): 13 s on 4 vCPUs (Intel Xeon).", "NumPy and SciPy, dipolar sum over the spin density: 1 s on 4 vCPUs (Intel Xeon).", "r²SCAN single point with force-theorem magnetic anisotropy, continued from the converged state, 2 runs (4 atoms, 675 k-points, spin-polarised): 90 s (5,400-point k-mesh for the non-self-consistent bands) and 3.0 min (18,225-point k-mesh for the non-self-consistent bands) on 4 vCPUs (Intel Xeon).", "Together these used 19 vCPU-minutes."]}}